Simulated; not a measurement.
{"formula": "La4RuPt2", "space_group": "Pbam", "property": "relaxed structure and formation energy", "method": {"name": "r²SCAN", "program": "our DFT code", "known_error": "On alloys and other crystals with few anions or none in our tests, it missed measured formation enthalpies by 0.05 eV per atom and volumes by 1.5% on average. Its competing phases and elements may have used any of our builds. Put on one zero, their energies agreed within 0.13 meV per atom in nine of ten, but about one magnetic run in fifty ended in another state."}, "notes": ["A learned potential took the relaxation's first steps, and DFT finished it. No distortion of lower symmetry was looked for, except any that an order of spins or orbitals brings, so the crystal may be unstable against one.", "The values with spin–orbit coupling rest on a further run, with no atom moved. All the others leave it out. In our tests on six compounds, our DFT code and VASP differed by 0.01 eV per atom on average in the coupling's effect on the formation energy.", "The hull is built from a list of measured and predicted phases of these elements, in the same method. Most of those were relaxed by a learned potential and then loosely by DFT, which in a few left the potential's cell as it was.", "In our tests the cohesive energies of 22 transition metals missed by 0.4 eV per atom on average, and a compound carries its elements' errors in proportion.", "The states at the Fermi level are averaged over about 0.1 eV.", "A label such as La1 counts that element's sites, in the structure's order.", "The formation energy is relative to double hcp La, hcp Ru and fcc Pt.", "Our list of phases has no other structure of this formula, so none was compared."], "values": {"formation_energy_eV_per_atom": -0.838, "energy_above_hull_meV_per_atom": 27, "cohesive_energy_eV_per_atom": 5.61, "band_gap_eV": 0.0, "states_at_fermi_level_per_eV_per_atom": 0.6, "unenhanced_sommerfeld_coefficient_mJ_per_K2_per_mol_of_atoms": 1.41, "density_g_per_cm3": 8.69, "volume_Å3_per_atom": 28.57, "magnetic_order": "none", "formation_energy_with_spin_orbit_eV_per_atom": -0.808, "band_gap_with_spin_orbit_eV": 0.0, "states_at_fermi_level_with_spin_orbit_per_eV_per_atom": 0.53, "dimensions_of_bonding": 3, "is_polar": false, "nearest_neighbours_Å": {"La–Ru": 2.72, "La–Pt": 3.01}, "neighbours": {"La1": "1 Ru at 2.72 Å, 4 Pt (2 at 3.01 and 2 at 3.03 Å) and 6 La (2 at 3.87, 2 at 3.88 and 2 at 3.89 Å)", "La2": "2 Ru at 2.89 Å, 3 Pt (1 at 3.12, 1 at 3.13 and 1 at 3.48 Å) and 8 La at 3.81 to 4.05 Å", "Ru": "6 La (2 at 2.72 and 4 at 2.89 Å) [octahedron, angles 83 to 97°]", "Pt": "7 La at 3.01 to 3.48 Å"}, "lowest_mixture_of_other_formulas": [{"formula": "LaPt", "space_group": "Cmcm", "share_of_atoms": 0.571, "formation_energy_eV_per_atom": -1.273, "structure_is_from": "the Materials Project"}, {"formula": "La2Ru", "space_group": "Pnma", "share_of_atoms": 0.429, "formation_energy_eV_per_atom": -0.319, "structure_is_from": "OQMD"}], "energy_above_that_mixture_meV_per_atom": 27}, "structure": {"cell": {"a": 7.468, "b": 12.326, "c": 4.345}, "sites": [["La", "4g", 0.128, 0.2068, 0], ["La", "4h", 0.2442, 0.9549, 0.5], ["Ru", "2a", 0, 0, 0], ["Pt", "4h", 0.0914, 0.6879, 0.5]], "relaxed_in": "r²SCAN", "before_relaxation": {"source": "a calculated one from the Alexandria database", "space_group": "Pbam", "cell": {"a": 7.5, "b": 12.378, "c": 4.342}, "sites": [["La", "4g", 0.1288, 0.2073, 0], ["La", "4h", 0.244, 0.9543, 0.5], ["Ru", "2a", 0, 0, 0], ["Pt", "4h", 0.0904, 0.6871, 0.5]]}}, "notes_on_the_results": {"notes": ["No lower state came from starting with parallel spins."]}, "run_times": {"relaxation_and_ground_state": ["The learned potential PET-MAD, first guess at the structure, which DFT may not use (14 atoms): 10 s on 4 vCPUs (Intel Xeon).", "Our DFT code, r²SCAN single point, 2 runs (14 atoms): 19 s (96 k-points, light settings) and 27 s (30 k-points, spin-polarised) on 4 vCPUs (AMD EPYC).", "Our DFT code, r²SCAN single point, 3 runs (14 atoms): from 13 s (96 k-points, spin-polarised, light settings) to 20 s (240 k-points) on 16 vCPUs (AMD EPYC), summing to 47 s.", "Our DFT code, r²SCAN relaxation (14 atoms, 135 k-points, 6 steps): 26 s on 16 vCPUs (AMD EPYC).", "Our DFT code, r²SCAN single point with band energies (14 atoms, 112 k-points, bands at 126 k-points): 36 s on 16 vCPUs (AMD EPYC).", "Our DFT code, r²SCAN single point with density of states (14 atoms, 48 k-points, 384-point k-mesh for the density of states): 21 s on 16 vCPUs (AMD EPYC).", "Our DFT code, r²SCAN+SOC single point with density of states (14 atoms, 48 k-points, 384-point k-mesh for the density of states): 1.7 min on 16 vCPUs (AMD EPYC).", "Together these used 66 vCPU-minutes."]}}